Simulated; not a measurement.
{"formula": "LiGdF4", "space_group": "I4_1/a", "property": "the elastic constants, and the bulk, shear and Young's moduli", "method": {"name": "small strains, starting from the crystal as relaxed in revPBE", "program": "our DFT code", "run_in": "revPBE", "as_run": ["Our DFT code strained the relaxed crystal, in revPBE."], "in_general": "The cell is strained slightly along each independent direction, its atoms are relaxed, and the elastic constants are read from the stresses, in the ground state's own method and magnetic order. The moduli are Hill's means for a dense polycrystal at 0 K. They say how a perfect crystal gives at first, and nothing of when it yields or breaks. Our DFT code, VASP or ABINIT gives the forces and stresses, and our own scripts fit the constants to them. Outside our DFT code they also relax the atoms, and they correct VASP's stress for its cutoff."}, "notes": ["Our DFT code strained the relaxed crystal, in revPBE."], "values": {"bulk_modulus_in_GPa": 67, "shear_modulus_in_GPa": 29, "Young's_modulus_in_GPa": 76}, "structure": {"origin_choice": 2, "cell": {"a": 5.356, "c": 11.17}, "sites": [["Li", "4a", 0, 0.25, 0.125], ["Gd", "4b", 0, 0.25, 0.625], ["F", "16f", 0.1648, 0.0318, 0.7949]], "relaxed_in": "revPBE", "starting_structure": "a calculated one, made by putting other elements into a structure from the Materials Project or the Crystallography Open Database and relaxing it with the learned potential PET-OMat"}, "notes_on_the_results": {"notes": ["Elastic constants in GPa (atoms relaxed under strains of about 1%, x along a and y in the plane of a and b): C₁₁ = 101, C₁₂ = 42.1, C₁₃ = 48.4, C₃₃ = 126, C₄₄ = 31.9, C₆₆ = 23.7, C₁₆ = 8.9.", "A polycrystal, by Hill's mean: bulk modulus 66.8 GPa, shear modulus 29.0 GPa, Young's modulus 76.1 GPa, Poisson's ratio 0.31."]}, "run_times": {"this_calculation": ["Our DFT code, revPBE relaxation in a fixed cell for the elastic constants, 5 runs (12 atoms, 128 k-points, spin-polarised): from 12 s (3 steps) to 24 s (4 steps) on 16 vCPUs, summing to 1.7 min."]}}